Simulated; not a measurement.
{"formula": "AlAs", "space_group": "F-43m", "property": "the electronic and static permittivities, Born charges and optical vibrations at Γ", "method": {"name": "the dielectric response, starting from the crystal as relaxed in LDA", "program": "our DFT code", "run_in": "LDA", "as_run": ["Our DFT code calculated the response to a field and the vibrations at Γ by perturbation theory in LDA, for the relaxed crystal. The k-mesh may be coarse for the vibrations. It wasn't refined further, since a small error in their forces would change the static permittivity by under 4%."], "by_quantity": ["birefringence: LDA, of the electrons alone, at long wavelengths; in size", "refractive index: LDA, of the electrons alone, at long wavelengths"], "in_general": "Perturbation theory gives the electronic permittivity and, except in most magnets, the Born charges. Where it can't take the ground state's functional, another stands in. Harmonic vibrations give the ions' part. Against measurements, r²SCAN's electronic permittivity was typically 5% off (HSE06's 2%), at worst 31% high or 66% low, and the top frequency 3%. Across 120 crystals, r²SCAN's static permittivity was typically 4% off below 20, and 21% above. Our DFT code gives the electrons' response and force constants. A repeat uses VASP. Our own scripts take slopes where runs give only forces or Berry phases, impose symmetry and sum rules, find the modes, and apply Gonze and Lee's formulas."}, "notes": ["Our DFT code calculated the response to a field and the vibrations at Γ by perturbation theory in LDA, for the relaxed crystal. The k-mesh may be coarse for the vibrations. It wasn't refined further, since a small error in their forces would change the static permittivity by under 4%."], "structure": {"cell": {"a": 5.629}, "sites": [["Al", "4a", 0, 0, 0], ["As", "4c", 0.25, 0.25, 0.25]], "relaxed_in": "LDA", "starting_structure": "a measured one from the Crystallography Open Database"}, "values": {"electronic_permittivity": 9.44, "static_permittivity": 11.4, "refractive_index": 3.073, "birefringence": 0, "lowest_optical_vibration_at_Γ_in_cm⁻¹": 358, "highest_vibration_at_Γ_without_the_longitudinal_shift_in_cm⁻¹": 358, "highest_vibration_at_Γ_with_the_longitudinal_shift_in_cm⁻¹": 395}, "notes_on_the_results": {"notes": ["Electronic permittivity ε∞, with the ions held: 9.44. Well below the gap and above the vibrations, the mean gives a refractive index of 3.073.", "Born charges in e, as means over directions: Al +2.15, As −2.15.", "Static permittivity, with the ions free and the cell held: 11.4. The ions' part comes from the vibration at 358 cm⁻¹, whose kinetic energy is 74% Al and 26% As.", "Optical vibrations at Γ, without the longitudinal shift, in cm⁻¹: 358* (×3). Those marked * are infrared-active. With the field that a long polar wave brings, the highest frequency in any direction is 395 cm⁻¹."]}, "run_times": {"this_calculation": ["Our DFT code, LDA DFPT Γ-point phonons, permittivity and Born charges with their ground state (2 atoms, 7×7×7 k-mesh, 10×10×10 non-uniform k-mesh for the field's response in a reduced basis): 9 s on 4 vCPUs (Intel Xeon)."]}}